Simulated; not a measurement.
{"formula": "Ba2Ag2SbP", "space_group": "P-6m2", "property": "lattice thermal conductivity", "of": {"temperature_K": 600}, "method": {"name": "the phonons' Boltzmann equation with three-phonon, four-phonon and isotope scattering, and wave-like tunnelling between branches, on forces from r²SCAN+rVV10", "program": "The DFT code, phono3py 4.13 and FourPhonon 1.3, with our own scripts for the force constants", "known_error": "In our test of r²SCAN near 300 K on 7 crystals with such strongly damped phonons, it was typically a factor of 1.4 from the measured value, and mostly too low."}, "notes": ["Sb and P are ordered here on sites with like surroundings, over which a real sample may mix them at random. The conductivity is the ordered model's. Scattering by disorder is left out, so the disordered alloy's may be several times lower, above all where it mixes unlike masses.", "The conductivity is a mean over directions, for the perfect lattice as it is at 0 K, whether or not that survives to this temperature.", "The force constants were fitted to the forces in 124 randomly displaced supercells, without the long-range forces of Born charges, for which the crystal's gap in r²SCAN+rVV10 is too narrow.", "The strongest bonds set the cubic forces' share, which says little of a loosely held atom.", "The carriers' medians are weighted by the heat that each mode carries, and that of the free path needn't be the product of the other two. These medians follow whichever modes still carry the heat, so more scattering can raise them.", "Branches are counted from the lowest at each wavevector.", "The phonons' mesh has 2,025 wavevectors, and a listed mode's share of the heat is that of all its equivalent wavevectors together. The modes nearest Γ also stand for the longer waves that the mesh misses, so their shares, and those of the lowest frequencies, depend on the mesh. The four-phonon rates are sampled at random, so the lifetime and share of a mode that is scattered mostly that way can be far off.", "Tunnelling between branches is in the conductivity, and is left out of the shares of the heat and of the medians.", "An element's sites are numbered in the order in which the structure lists them.", "Wavevectors q are in the reciprocal axes of the conventional cell.", "The values leave out spin–orbit coupling.", "The remaining notes are on the crystal's structure and ground state.", "The ground state's two gaps alone don't show whether spin–orbit coupling has inverted the bands.", "With spin–orbit coupling a gap in r²SCAN+rVV10 is usually too narrow, unless the bands are inverted, so it needn't be nearer the real one than the gap without."], "caution": "Some of these results are doubtful; see the notes after them.", "values": {"conductivity_W_per_m_K": 0.89, "conductivity_by_axis_W_per_m_K": {"a": 0.95, "b": 0.95, "c": 0.79}, "isotopically_pure_conductivity_W_per_m_K": 0.89, "conductivity_in_100_nm_grains_W_per_m_K": 0.77, "conductivity_by_axis_within_one_100_nm_grain_W_per_m_K": {"a": 0.84, "b": 0.84, "c": 0.64}, "frequency_below_which_heat_is_carried_in_100_nm_grains_cm-1": {"50%": 48, "90%": 99}, "percent_of_heat_by_the_lowest_three_branches_in_100_nm_grains": 60, "lattice_thermal_diffusivity_mm2_per_s": 0.62, "isochoric_heat_capacity_MJ_per_m3_K": 1.44, "heat_carriers": {"median_free_path_nm": 8.3, "median_speed_km_per_s": 1.8, "median_lifetime_ps": 4.7, "percent_of_heat_capacity_that_carries_half_the_heat": 1.7}, "frequency_below_which_heat_is_carried_cm-1": {"50%": 44, "90%": 95}, "percent_of_heat_by_frequency_cm-1": {"0 to 20": 14, "20 to 40": 30, "40 to 60": 26, "60 to 80": 12, "80 to 100": 9, "100 to 120": 3, "120 to 140": 1, "over 140": 5}, "percent_of_heat_by_branch": {"1": 19, "2": 18, "3": 28, "4": 6, "5": 5, "6": 2, "7 to 18": 22}, "modes_that_carry_the_most_heat": [{"branch": 3, "at": "q = (1/15, 0, 1/9)", "equivalent_wavevectors": 12, "frequency_cm-1": 26, "speed_km_per_s": 3.8, "lifetime_ps": 8.5, "percent_of_heat": 3.5}, {"branch": 3, "at": "q = (0, 0, 1/9)", "equivalent_wavevectors": 2, "frequency_cm-1": 13, "speed_km_per_s": 3.2, "lifetime_ps": 76, "percent_of_heat": 3.5}, {"branch": 3, "at": "q = (1/15, 0, 0)", "equivalent_wavevectors": 6, "frequency_cm-1": 23, "speed_km_per_s": 4.1, "lifetime_ps": 11, "percent_of_heat": 3.3}, {"branch": 1, "at": "q = (1/15, 0, 1/9)", "equivalent_wavevectors": 12, "frequency_cm-1": 14, "speed_km_per_s": 2.0, "lifetime_ps": 26, "percent_of_heat": 3.0}, {"branch": 2, "at": "q = (1/15, 0, 0)", "equivalent_wavevectors": 6, "frequency_cm-1": 12, "speed_km_per_s": 2.2, "lifetime_ps": 25, "percent_of_heat": 2.1}, {"branch": 3, "at": "q = (1/15, 0, 2/9)", "equivalent_wavevectors": 12, "frequency_cm-1": 35, "speed_km_per_s": 3.4, "lifetime_ps": 8.0, "percent_of_heat": 2.0}, {"branch": 2, "at": "q = (1/15, 0, 1/9)", "equivalent_wavevectors": 12, "frequency_cm-1": 15, "speed_km_per_s": 2.1, "lifetime_ps": 15, "percent_of_heat": 1.9}, {"branch": 3, "at": "q = (1/15, 1/15, 1/9)", "equivalent_wavevectors": 12, "frequency_cm-1": 41, "speed_km_per_s": 3.6, "lifetime_ps": 5.5, "percent_of_heat": 1.7}], "heat_capacity_weighted_anharmonic_linewidth_percent_of_frequency": 5.2, "cubic_forces_at_classical_thermal_displacements_percent_of_harmonic": 30, "four_phonon_percent_of_heat_carrying_phonons_scattering": 21, "tunnelling_percent_of_conductivity": 10}, "structure": {"cell": {"a": 4.683, "c": 9.009}, "sites": [["Ba", "2g", 0, 0, 0.2375], ["Ag", "1c", "1/3", "2/3", 0], ["Ag", "1f", "2/3", "1/3", 0.5], ["Sb", "1d", "1/3", "2/3", 0.5], ["P", "1e", "2/3", "1/3", 0]], "relaxed_in": "r²SCAN+rVV10", "starting_structure": "a calculated one from the Open Quantum Materials Database"}, "ground_state": {"method": "r²SCAN+rVV10", "program": "dft", "energy_above_hull_meV_per_atom": 33, "magnetic_order": "none"}, "notes_on_the_results": {"notes": ["These force constants put the top of the spectrum at 240 cm⁻¹, where frozen waves give 228, so the fit is doubtful.", "The conductivity would be 31% higher without four-phonon scattering, and 1% lower in the relaxation-time approximation.", "Our own correction for the longest sound waves, which phono3py's mesh samples poorly, gives 8% of the conductivity.", "The grains' walls are taken to scatter every phonon. The conductivity in grains includes 0.09 W/(m K) of tunnelling, which was calculated again with the walls' scattering added to the modes' widths. The values by axis within one grain include tunnelling.", "Tunnelling isn't calculated again for the mean values without four-phonon scattering and with one isotope of each element, but is held at 0.09 W/(m K).", "By the fitted force constants, the lowest optical mode at Γ is 60 cm⁻¹, moving the atoms mostly along c, with 68% of its kinetic energy on Ag (68% on Ag2) and 30% on Sb; and the lowest mode of the waves that double the cell, at A, is 35 cm⁻¹, moving the atoms mostly perpendicular to c, with 36% of its kinetic energy on Ba, 32% on Sb and 31% on Ag (31% on Ag2). Under 40 cm⁻¹ the fit can be off by tens of cm⁻¹, and can hide a weak instability. A mode can be low because its atoms are heavy, so these shares needn't show which atom is held most loosely.", "At 600 K its phonons are strongly damped. Heat then also shifts their frequencies, which is left out, and can change the value by a third or more.", "A separate calculation of its harmonic spectrum, by frozen waves, found no imaginary mode at its own wavevectors.", "The remaining notes are on the crystal's structure and ground state.", "In r²SCAN+rVV10, a gap as narrow as this crystal's is often half the real one, or less."]}, "run_times": {"this_property": ["Drawing of randomly displaced supercells: 1 s on 4 vCPUs (Intel Xeon).", "r²SCAN+rVV10 single point, 128 runs: from 7 s (18 atoms, 3×3×3 k-mesh) to 39 s (30 atoms, 64 k-points) on 16 vCPUs (AMD EPYC), summing to 39 min.", "phono3py and FourPhonon, phonon Boltzmann transport with three-phonon scattering and randomly sampled four-phonon processes, after a fit of force constants to given forces (6 atoms, 2,025 three-phonon q-points): 3.1 min on 16 vCPUs (AMD EPYC).", "Together these used 11 vCPU-hours."]}}